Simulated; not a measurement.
{"formula": "In2O3", "space_group": "Pbca", "property": "Seebeck coefficient against doping and temperature", "of": {"carriers": "electrons"}, "method": {"name": "Boltzmann equation at a constant relaxation time, on r²SCAN's bands with spin–orbit coupling", "program": "The DFT code and BoltzTraP2 26.3.1", "known_error": "In our only tests with gaps over 1 eV in r²SCAN, on three oxides and TiCoSb, whose gaps reach 2.2 eV, it fell short of all 14 measured coefficients, typically by a third. Our checks add no k-points between the lines that a note describes, so a value can occasionally be off by several times what they show, above all where many bands cross near an edge, as in a supercell."}, "notes": ["Each mass is that of one parabolic band with as many electrons and the same conductivity or Seebeck coefficient.", "The values without an axis are for grains of all orientations side by side.", "While one sign of carrier conducts, the coefficient depends on how the relaxation time changes with energy, and not on its length. The second set of values has scattering in proportion to the density of states, which in doped crystals missed measurements by more, nearly always falling short, and sometimes had the wrong sign.", "The highest power factor is sought among the dopings of 10¹⁷ to 10²¹ per cm³ that give the coefficient the carriers' own sign, and leave the Fermi level within 0.5 eV of the gap.", "Doping only moves the Fermi level in the static crystal's bands, which is crude at 10²¹ per cm³. Phonon drag and polarons are left out, and whether the crystal can be so doped or so heated isn't calculated.", "The remaining notes are on the crystal's structure and ground state.", "A real form can lie above another if it is made at high pressure or temperature. DFT can also misrank two forms, as r²SCAN puts rutile above anatase, and hcp Co above bcc.", "The gap of an oxide of Zn, Cd, In or tetravalent Sn in r²SCAN is often half the real one."], "caution": "Some of these results are doubtful; see the notes after them.", "values": {"net_doping_per_cm3": [1e+18, 1e+19, 1e+20, 1e+21], "seebeck_coefficient_microvolt_per_K": {"300 K": [-279, -110, -28, null], "600 K": [-369, -182, -57, null], "900 K": [-423, -232, -84, null]}, "seebeck_coefficient_with_scattering_by_density_of_states_microvolt_per_K": {"300 K": [-234, -76, -12, null], "600 K": [-319, -137, -28, null], "900 K": [-370, -181, -45, null]}, "seebeck_coefficient_by_axis_microvolt_per_K": {"a": {"300 K": [-279, -110, -28, null], "600 K": [-369, -182, -56, null], "900 K": [-423, -232, -83, null]}, "b": {"300 K": [-279, -110, -28, null], "600 K": [-369, -182, -56, null], "900 K": [-423, -232, -83, null]}, "c": {"300 K": [-279, -110, -27, null], "600 K": [-369, -182, -57, null], "900 K": [-424, -232, -85, null]}}, "conductivity_over_relaxation_time_1e18_per_ohm_m_s": {"300 K": [0.15, 1.4, 12, null], "600 K": [0.14, 1.4, 12, null], "900 K": [0.13, 1.3, 12, null]}, "conductivity_over_relaxation_time_by_axis_1e18_per_ohm_m_s": {"a": {"300 K": [0.15, 1.4, 12, null], "600 K": [0.14, 1.4, 12, null], "900 K": [0.14, 1.3, 12, null]}, "b": {"300 K": [0.15, 1.4, 12, null], "600 K": [0.14, 1.4, 12, null], "900 K": [0.13, 1.3, 12, null]}, "c": {"300 K": [0.15, 1.4, 12, null], "600 K": [0.14, 1.4, 12, null], "900 K": [0.13, 1.3, 12, null]}}, "fermi_level_above_the_conduction_band_bottom_eV": {"300 K": [-0.01, 0.08, 0.37, null], "600 K": [-0.09, 0.05, 0.37, null], "900 K": [-0.19, 0.01, 0.35, null]}, "conductivity_mass_in_electron_masses": {"300 K": [0.19, 0.2, 0.24, null], "600 K": [0.2, 0.21, 0.24, null], "900 K": [0.21, 0.21, 0.24, null]}, "seebeck_mass_in_electron_masses": {"300 K": [0.19, 0.19, 0.2, null], "600 K": [0.19, 0.19, 0.21, null], "900 K": [0.19, 0.19, 0.21, null]}, "highest_power_factor_over_relaxation_time_1e10_W_per_m_K2_s": {"300 K": 1.8, "600 K": 4.8, "900 K": 8.8}, "doping_at_that_power_factor_per_cm3": {"300 K": 7e+18, "600 K": 2e+19, "900 K": 4e+19}, "seebeck_coefficient_at_that_power_factor_microvolt_per_K": {"300 K": -132, "600 K": -132, "900 K": -133}, "gap_of_these_bands_eV": 1.7}, "structure": {"cell": {"a": 5.515, "b": 5.701, "c": 15.948}, "sites": [["In", "8c", 0.0001, 0.2026, 0.0707], ["In", "8c", 0.0025, 0.2432, 0.8182], ["O", "8c", 0.141, 0.1218, 0.2018], ["O", "8c", 0.1468, 0.6588, 0.5523], ["O", "8c", 0.2058, 0.5246, 0.8753]], "relaxed_in": "r²SCAN", "starting_structure": "a calculated one from the Materials Project"}, "ground_state": {"method": "r²SCAN", "program": "dft", "energy_above_hull_meV_per_atom": 32, "magnetic_order": "none"}, "notes_on_the_results": {"notes": ["The bands have a gap of 1.70 eV, against a gap of 1.70 eV without spin–orbit coupling.", "The sums count the calculated bands' states within 1.2 eV of the band edges, with BoltzTraP2's limit on the Fermi function's argument (fd._FD_XMAX) set to 60. For the second set, our script finds the mean squared velocity at each energy in bins of 0.005 meV, on up to eight randomly shifted k-meshes.", "BoltzTraP2 interpolated the bands from 423 k-points that symmetry leaves distinct, and misses further points near the edges by about 2 meV. The crystal's lattice planes lie up to 15.9 Å apart, so each k-point near a band edge was put on a line of 16 across the zone, at right angles to those planes. As a check, the sums were repeated with lines of half as many, and with a Fourier series that is smoother from one line to the next, each time with other random shifts. That changes the given tables of Seebeck coefficients and conductivities by 4% or less, with a coefficient's size taken as at least 86 μV/K and at most 500.", "A null Seebeck coefficient at one doping is where the Fermi level would lie over 0.5 eV beyond the gap, which wasn't calculated.", "The remaining notes are on the crystal's structure and ground state.", "The crystal lies 32 meV per atom above another structure of this formula, a measured one (COD 2310009) in space group Ia-3."]}, "run_times": {"this_property": ["r²SCAN+SOC single point with band energies, 3 runs (40 atoms, 18 k-points): from 28 s (bands at 28 k-points) to 90 s (bands at 66 k-points) on 16 vCPUs, summing to 3.0 min.", "r²SCAN+SOC single point with band energies, 3 runs (40 atoms, 18 k-points): from 3.8 min (bands at 114 k-points) to 6.9 min (bands at 115 k-points) on 16 vCPUs (Intel Xeon), summing to 16 min.", "BoltzTraP2, band interpolation and Boltzmann transport, 3 runs (40 atoms, 34 bands): from 33 s (230 irreducible k-points) to 50 s (423 irreducible k-points) on 4 vCPUs (AMD EPYC), summing to 2.0 min.", "Together these used 5.1 vCPU-hours."]}}